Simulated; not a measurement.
{"reaction": "[MoOF₃(OH)(H₂O)] + HF ⇌ [MoOF₄(H₂O)] + H₂O", "what": "Exchange of hydroxide, oxide or water for HF, to give Mo(VI) with 4 × fluoride, at a net charge of 0", "ligand": {"name": "fluoride", "as_a_neutral_molecule": "HF", "SMILES_without_its_movable_protons,_and_with_its_donors_numbered": "[F-:1]"}, "about": "An equilibrium in water at 25 °C and infinite dilution, of the sort that decides what wet etches, cleans and polishes dissolve and keep in solution. A complex here has one central atom, and is given in its lowest form found, with whatever number of bound waters that has. Ions and ligands are crossed to fill series, so many of these species would really precipitate, polymerise or react further, or form too slowly to be seen, and none of that is considered.", "series": ["Exchange of hydroxide, oxide or water for HF, to give M(VI) with 4 × fluoride, at a net charge of 0", "Exchange of hydroxide, oxide or water for L, with a charge of 0, to give Mo(VI) with 4 × L, at a net charge of 0", "Exchange of hydroxide, oxide or water for HF, to give Mo(VI) with n × fluoride, at a net charge of 0", "Exchange of hydroxide, oxide or water for HF, to give Mo(VI) with 4 × fluoride, at a net charge of q"], "method": {"solvent": "There are two models of the water, both inside a continuum. The fuller one gives each solute 12 explicit outer waters, beyond any that are bound to its centre. The other has no outer waters. The continuum has no hydrogen bonds, and hydrates small or highly charged ions too weakly, so without outer waters a reaction that neutralises charge is often too favourable by many powers of ten.", "structures": "The learned potential OrbMol-v2, with a cheap continuum and corrections from DFT, searched the number of bound waters, the donors, the protons' places, the shape and the conformation. The lowest forms were then relaxed in B3LYP-D4 by PySCF, in C-PCM water with SMD's radii, with def2-SVP on H to F, def2-TZVP on heavier atoms (less the main groups' f functions), and diffuse functions on N, chalcogens and halogens. They were ranked by their free energy in ωB97M-V, the main method, less 8 kJ/mol for each bound water, which is our estimate of its gain from outer waters. The lowest was given outer waters, as were any close second and any likely form with one or two more bound waters, which may last only among outer ones. The lowest of those was then taken, by that method and the potential's vibrations, or by DFT's own where those were in doubt. It's used in every method. The model with no outer waters uses the form from which that cluster was begun, which needn't be its own lowest. Except under its clusters, a species is described below as it is with no outer waters.", "outer_waters": "The learned potential searched about 250 arrangements of the outer waters on that form, and B3LYP-D4 relaxed the whole of the likeliest cluster in which the solute keeps its protons and ligands. Its vibrations are from one-sided differences of DFT's forces, less the potential's estimate of their anharmonic error. A solute X has the chemical potential of X(H₂O)₁₂, less that of (H₂O)₁₂ at a twelfth of the liquid's concentration. One minimum so stands for the liquid's many arrangements. Bound waters may come off as it relaxes, which leaves more than 12 outer ones, and those further ones are subtracted at water's own chemical potential. The solute's conformation isn't searched again among the waters, so it may keep an inner hydrogen bond that they would really open. A free ligand, or an ion with only water's ligands, usually has the mean of two or three independent searches. Any CCSD(T) value with outer waters is ωB97M-V's, plus what CCSD(T) changes in the reaction without them, in which each proton is for this counted as H₃O⁺ less H₂O. There is none if a species has another form among the waters.", "free_energies": "All methods share the terms for nuclear motion: a rigid rotor with B3LYP-D4's unscaled harmonic vibrations, from differences of its forces, with Grimme's free-rotor entropy for modes under about 100 cm⁻¹. Small imaginary wavenumbers, which waters' nearly free turns often give, count as real. The terms include the spin's multiplicity and the symmetry number, which for a complex and its clusters is that of its donors on the nearest ideal polyhedron, halved if it's chiral and its ligand isn't. A linear complex has the whole molecule's, if that is larger. Other forms, conformers and orbital degeneracy aren't counted. Solutes are at 1 mol/L, and water is the pure liquid.", "stand_ins": "So it searched again, with a closed-shell element standing in for the centre, for the outer waters of [MoOF₃(OH)(H₂O)], and for the outer waters of [MoOF₄(H₂O)]. DFT relaxed both results with the real element, and the second was taken if it was clearly lower or a new form.", "energies": "Final energies are single points by PySCF, in the def2-TZVPD basis with density fitting, in SMD's continuum of water at 25 °C, with SMD18's radii for Br and I and at least 2 Å for each metal. Elements past Kr have def2's scalar-relativistic core potentials, and there is no other relativity, no spin–orbit coupling and no counterpoise correction. The second continuum is C-PCM, with 1.2 times the van der Waals radii (1.32 Å for H, and at least 2.4 Å for metals) and no surface tensions. The values in a vacuum are on the same structures. There most ions with two or more negative charges don't bind their last electrons, which only the basis holds in. CCSD(T) is a composite estimate of its basis limit in a vacuum, with ωB97M-V's solvation energy added: Hartree–Fock in quadruple zeta, MP2's correlation extrapolated from triple and quadruple zeta (both by PySCF), and Psi4's DLPNO-CCSD(T) less its local MP2 in triple zeta, with its normal cut-offs, but for a tight one on pairs and looser ones on triples. The bases are jun-cc-pV(n+d)Z for H, B to F and Al to Cl, cc-pwCVnZ for the d block, and aug-cc-pwCVnZ less its highest diffuse shell for the heavier p block, with core potentials from Cu on. The d block's outer cores and the heavier p block's d shells are correlated, and other cores are frozen. On 14 small reactions of ours, the local approximation was 0.014 eV (0.6% of their mean size) from canonical CCSD(T) on average, and at most 0.04 eV (3%), and bound every complex a little too weakly. The local approximation can err more for a metal's oxo ions than for other species. On seven such reactions it was within 0.04 eV of canonical CCSD(T) for four, and off by 1.0, 2.2 and 2.3 powers of ten for the rest, the last being for HMnO₄'s pKa with no outer waters, which it puts at −2.0 against the canonical −4.3 (about 50% off).", "water": "With outer waters, a water molecule's chemical potential is the step from (H₂O)₁₂ to (H₂O)₁₃, by the means of about 16 searches of each. Without them, it's that of one molecule in the continuum, at 55.34 mol/L.", "properties": "Charges, spins and Wiberg's bond orders are of ωB97M-V's orbitals in SMD, in intrinsic atomic orbitals that are built on the free atoms' Hartree–Fock orbitals. The frontier levels are that calculation's too, where the lowest empty one is often a diffuse state, and the dipole is about the centre of mass.", "tests": "Of 464 species that were searched again with twice the starts, 13 came out over 14 kJ/mol lower with outer waters, which is 2.5 powers of ten in a constant, and 13 as much higher. The largest fall was 25 kJ/mol. Of 925 searches of outer waters on ions that had several, 1 ended over 25 kJ/mol above their middle one, or the lower of two. Such a stray is left out, but wouldn't be noticed in a complex with a ligand, which nearly always has only one. In 189 reactions with no outer waters, ωB97M-V/def2-QZVPPD was 2.9 kJ/mol from the main method on average (4.2% of their free energies' mean size). In 189 reactions with no outer waters, ωB97M-V by Psi4 was 0.9 kJ/mol from the main method on average (1.3% of their free energies' mean size).", "runs": "The runs below include those on rival forms, whose warnings needn't apply to the forms that are used."}, "doubts": ["Some of these results are doubtful; see the notes after them."], "results": [{"model": "with 12 outer waters", "equation": "[MoOF₃(OH)(H₂O)] + HF ⇌ [MoOF₄(H₂O)] + H₂O", "known_error": "We found too few measured constants of this sort to check it. As a rough guide, this is the check of our binding constants. Against 553 binding constants that were measured, or follow from measured constants, ωB97M-V's values with 12 outer waters were 2.5 powers of ten off on average (50% of their mean size), with a mean error of +1.8.", "scatter": "Independent searches of one solute's outer waters scatter by about 6 kJ/mol, which here is a standard deviation of about 1.5 in the value.", "log₁₀ K of exchange": {"ωB97M-V": -3.4, "PBE0-D3(BJ)": -3.8, "r²SCAN-D4": -4.3, "CCSD(T)": -3.8}, "agreement": "The 4 methods agree in sign, and span 0.9, or 26% of ωB97M-V's value. They share the structures and the model of the water, whose errors aren't in that spread."}, {"model": "with no outer waters", "equation": "[MoOF₃(OH)(H₂O)] + HF ⇌ [MoOF₄(H₂O)] + H₂O", "known_error": "We found too few measured constants of this sort to check it. As a rough guide, this is the check of our binding constants. Against 553 binding constants that were measured, or follow from measured constants, ωB97M-V's values with no outer waters were 9.3 powers of ten off on average (185% of their mean size), with a mean error of +9.3.", "log₁₀ K of exchange": {"ωB97M-V": 1.0, "PBE0-D3(BJ)": 0.5, "r²SCAN-D4": 1.4, "LC-ωPBE-D3(BJ)": 1.7, "CCSD(T)": 0.6}, "agreement": "The 5 methods agree in sign, and span 1.2, or 120% of ωB97M-V's value. They share the structures and the model of the water, whose errors aren't in that spread.", "in_another_continuum": {"ωB97M-V in C-PCM": 0.8}}], "free_energy's_parts_kJ_per_mol": {"ωB97M-V energy in a vacuum": -46.1, "ωB97M-V SMD solvation": 28.0, "B3LYP-D4 nuclear motion, with spin and symmetry": 12.2, "total with no outer waters": -5.8, "ωB97M-V change to the model with outer waters": 25.3, "total with 12 outer waters": 19.5}, "species": [{"species": "[MoOF₃(OH)(H₂O)]", "spin": "singlet", "coordination_number": 6, "shape": "distorted octahedral", "opposite_each_other": ["F and F", "F and OH", "H₂O and O"], "bonds_to_the_centre": [{"donor": "F", "B3LYP-D4_lengths_Å": [1.889, 1.889, 1.902], "ωB97M-V_bond_orders": [0.65, 0.65, 0.62]}, {"donor": "O", "B3LYP-D4_lengths_Å": [1.664], "ωB97M-V_bond_orders": [1.96]}, {"donor": "OH", "B3LYP-D4_lengths_Å": [1.853], "ωB97M-V_bond_orders": [1.02]}, {"donor": "H₂O", "B3LYP-D4_lengths_Å": [2.375], "ωB97M-V_bond_orders": [0.17]}], "ωB97M-V_charges_e": {"Mo": 2.11, "F, on average": -0.52, "O": -0.43, "H₂O": 0.12, "OH": -0.24}, "most_positive_proton": {"on": "O", "ωB97M-V_charge_e": 0.44, "B3LYP-D4_bond_length_Å": 0.976}, "ωB97M-V_levels_eV": {"highest filled": -12.228, "lowest empty": -1.544}, "ωB97M-V_dipole_D": 8.76, "ωB97M-V_SMD_solvation_energy_kJ_per_mol": -90.0, "CCSD_T1_diagnostic": 0.023, "B3LYP-D4_zero_point_energy_kJ_per_mol": 124.8, "symmetry_number": 1, "searched": {"relaxations by the learned potential": 352, "constitutions ranked by DFT": 13, "forms that DFT began to relax": 10}, "its_clusters_with_outer_waters": [{"hydrogen_bonds_given_to_the_outer_waters": 3, "hydrogen_bonds_taken_from_them": 2, "ωB97M-V_charge_on_them_e": 0.27, "B3LYP-D4_bonds_to_the_centre_Å": {"F": [1.893, 1.898, 1.921], "O": [1.674], "OH": [1.825], "H₂O": [2.314]}, "ωB97M-V_chemical_potential_less_that_with_no_outer_waters_kJ_per_mol": 9.4}]}, {"species": "HF", "spin": "singlet", "most_positive_proton": {"on": "F", "ωB97M-V_charge_e": 0.511, "B3LYP-D4_bond_length_Å": 0.936}, "ωB97M-V_most_negative_donor's_charge_e": -0.51, "ωB97M-V_levels_eV": {"highest filled": -14.327, "lowest empty": 2.126}, "ωB97M-V_dipole_D": 2.17, "ωB97M-V_SMD_solvation_energy_kJ_per_mol": -17.9, "CCSD_T1_diagnostic": 0.01, "B3LYP-D4_zero_point_energy_kJ_per_mol": 23.4, "symmetry_number": 1, "searched": {"relaxations by the learned potential": 88, "constitutions ranked by DFT": 1, "forms that DFT began to relax": 1}, "its_clusters_with_outer_waters": [{"hydrogen_bonds_given_to_the_outer_waters": 1, "hydrogen_bonds_taken_from_them": 2, "ωB97M-V_charge_on_them_e": 0.17, "ωB97M-V_chemical_potential_less_that_with_no_outer_waters_kJ_per_mol": -12.1}, {"hydrogen_bonds_given_to_the_outer_waters": 1, "hydrogen_bonds_taken_from_them": 1, "ωB97M-V_charge_on_them_e": 0.16, "ωB97M-V_chemical_potential_less_that_with_no_outer_waters_kJ_per_mol": -9.1}, {"hydrogen_bonds_given_to_the_outer_waters": 1, "hydrogen_bonds_taken_from_them": 2, "ωB97M-V_charge_on_them_e": 0.17, "ωB97M-V_chemical_potential_less_that_with_no_outer_waters_kJ_per_mol": -8.6}]}, {"species": "[MoOF₄(H₂O)]", "spin": "singlet", "coordination_number": 6, "shape": "distorted octahedral", "opposite_each_other": ["F and F", "F and F", "H₂O and O"], "bonds_to_the_centre": [{"donor": "F", "B3LYP-D4_lengths_Å": [1.868, 1.868, 1.87, 1.871], "ωB97M-V_bond_orders": [0.71, 0.7, 0.7, 0.7]}, {"donor": "O", "B3LYP-D4_lengths_Å": [1.657], "ωB97M-V_bond_orders": [2.0]}, {"donor": "H₂O", "B3LYP-D4_lengths_Å": [2.331], "ωB97M-V_bond_orders": [0.18]}], "ωB97M-V_charges_e": {"Mo": 2.18, "F, on average": -0.48, "H₂O": 0.13, "O": -0.39}, "most_positive_proton": {"on": "O", "ωB97M-V_charge_e": 0.442, "B3LYP-D4_bond_length_Å": 0.972}, "ωB97M-V_levels_eV": {"highest filled": -12.691, "lowest empty": -2.172}, "ωB97M-V_dipole_D": 4.85, "ωB97M-V_SMD_solvation_energy_kJ_per_mol": -49.1, "CCSD_T1_diagnostic": 0.0229, "B3LYP-D4_zero_point_energy_kJ_per_mol": 95.6, "symmetry_number": 4, "searched": {"relaxations by the learned potential": 352, "constitutions ranked by DFT": 12, "forms that DFT began to relax": 7}, "B3LYP-D4_harmonic_wavenumbers_cm⁻¹": "28i 136 150 168 204 220 240 283 286 289 294 383 568 606 628 640 657 1051 1588 3742 3815", "B3LYP-D4_atoms_Å": "Mo 0.000 0.000 0.000; F -1.198 1.432 -0.025; F -0.445 -0.329 -1.786; F 1.591 -0.933 -0.296; F 0.779 0.749 1.528; O 1.288 1.648 -1.029; O -0.919 -1.169 0.732; H 2.245 1.508 -1.118; H 1.179 2.571 -0.744", "its_clusters_with_outer_waters": [{"hydrogen_bonds_given_to_the_outer_waters": 2, "hydrogen_bonds_taken_from_them": 3, "ωB97M-V_charge_on_them_e": 0.14, "B3LYP-D4_bonds_to_the_centre_Å": {"F": [1.867, 1.869, 1.88, 1.888], "O": [1.665], "H₂O": [2.218]}, "ωB97M-V_chemical_potential_less_that_with_no_outer_waters_kJ_per_mol": 15.7}], "the_first_cluster's_B3LYP-D4_atoms_Å": "Mo 0.000 0.000 0.000; F -1.268 0.644 -1.213; F 0.184 -1.530 -1.077; F 1.646 -0.414 0.779; F 0.110 1.730 0.748; O 1.340 0.897 -1.524; O -1.015 -0.643 1.152; H 2.324 0.937 -1.328; H 1.074 1.802 -1.915; O 4.018 -0.239 3.062; H 4.182 -1.077 2.554; H 4.635 -0.268 3.809; O 1.639 -2.784 -4.512; H 2.277 -3.068 -5.184; H 1.747 -1.805 -4.451; O 4.452 1.801 1.371; H 4.330 1.061 2.030; H 5.325 2.179 1.549; O 1.972 -0.063 -4.124; H 1.684 0.135 -3.205; H 2.938 0.035 -4.097; O 4.496 -1.862 -1.041; H 3.715 -2.341 -1.409; H 4.288 -0.904 -1.119; O 1.008 2.344 -5.184; H 1.387 1.473 -4.923; H 1.703 2.776 -5.704; O 4.374 -2.494 1.591; H 4.452 -2.264 0.625; H 5.184 -2.981 1.802; O 3.939 0.884 -1.109; H 4.431 1.409 -1.759; H 4.192 1.245 -0.218; O 0.677 3.165 -2.562; H 0.820 3.012 -3.525; H 1.392 3.778 -2.260; O 2.354 3.559 1.035; H 3.101 2.938 1.205; H 1.572 2.987 0.953; O 2.325 -3.324 -1.897; H 2.118 -3.196 -2.855; H 1.582 -2.894 -1.442; O 2.634 4.714 -1.425; H 2.590 4.301 -0.523; H 3.513 4.488 -1.763"}], "notes_on_the_results": {"doubts": ["[MoOF₃(OH)(H₂O)]: Other clusters with outer waters were dropped as DFT relaxed them (in 2 attempts, a hydroxide or hydronium ion split off), so any that lasted may be untypical."]}, "run_times": ["a search by a learned potential (OrbMol-v2, with a cheap continuum), with single points by B3LYP-D4 in C-PCM water in PySCF, 4 runs (2 to 13 atoms): 18 to 111 s each on 8 vCPUs (AMD EPYC).", "relaxation of the likeliest forms by B3LYP-D4 in C-PCM water, in PySCF, 4 runs (2 to 10 atoms): 16 to 204 s each on 4 vCPUs (AMD EPYC, Intel Xeon).", "a search by a learned potential (OrbMol-v2, with a cheap continuum), with single points and forces by B3LYP-D4 in C-PCM water in PySCF, 2 runs (13 to 15 atoms): 188 to 193 s each on 8 vCPUs (AMD EPYC).", "vibrations by B3LYP-D4 in C-PCM water, in PySCF, 4 runs (2 to 10 atoms): 5 to 208 s each on 4 vCPUs (AMD EPYC).", "def2-TZVPD single points in PySCF, in four functionals in SMD water, and in ωB97M-V also in C-PCM and a vacuum, 10 runs (2 to 10 atoms): 9 to 263 s each on 4 vCPUs (AMD EPYC, Intel Xeon).", "a search for forms with more bound waters by a learned potential (OrbMol-v2, with a cheap continuum), with single points by B3LYP-D4 in C-PCM water in PySCF, 2 runs (12 to 13 atoms): 27 to 30 s each on 8 vCPUs (AMD EPYC).", "a search of outer waters by a learned potential (OrbMol-v2, with a cheap continuum), 5 runs (38 to 46 atoms): 374 to 917 s each on 32 vCPUs (AMD EPYC, Intel Xeon).", "relaxation with outer waters by B3LYP-D4 in C-PCM water, in PySCF, 7 runs (38 to 46 atoms): 313 to 1,548 s each on 16 vCPUs (AMD EPYC, Intel Xeon).", "a search of outer waters by a learned potential (OrbMol-v2, with a cheap continuum), with a closed-shell stand-in for the centre, 2 runs (45 to 46 atoms): 962 to 1,202 s each on 32 vCPUs (AMD EPYC, Intel Xeon).", "vibrations with outer waters by B3LYP-D4 in C-PCM water, in PySCF, 7 runs (38 to 46 atoms): 856 to 1,624 s each on 32 vCPUs (AMD EPYC, Intel Xeon).", "def2-TZVPD single points in PySCF, in three functionals in SMD water, 2 runs (45 to 46 atoms): 980 to 1,142 s each on 16 vCPUs (AMD EPYC, Intel Xeon).", "def2-TZVPD single points in PySCF, in three functionals in SMD water, 3 runs (38 atoms): 551 to 857 s each on 8 vCPUs (AMD EPYC, Intel Xeon).", "relaxation of the likeliest forms by B3LYP-D4 in C-PCM water, in PySCF (12 atoms): 139 s on 8 vCPUs (Intel Xeon)."]}